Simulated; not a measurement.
{"formula": "Sr3Ca3Au4", "space_group": "Amm2", "property": "surface energy and work function", "of": {"face": "(0 1 0)", "termination": "half a plane of Ca, with Sr at 0.96 Å beneath it as cut"}, "method": {"name": "r²SCAN on a slab", "program": "dft", "known_error": "In our r²SCAN tests, work functions were 0.2 eV too low on average and up to 0.7 (37 faces of 16 crystals), and five elements' mean surface energies within 21% of measurement; compounds' are untested."}, "notes": ["The surface stress is rough: in our test on one face of a metal, it went from 0.8 to 1.9 N/m with the mesh and the thickness.", "The cut leaves half of one plane on each side, and a face that ends in a whole plane can have very different values.", "The cut breaks 15.5 Sr–Ca (3.79 to 3.82 Å), 7.8 Ca–Au (3.20 to 3.30 Å) and 7.8 Sr–Au (3.27 Å) bonds per nm², for the two new faces together.", "The slab is bare and stoichiometric. A learned potential (PET-OMat) chose its cut and starting positions, from which r²SCAN relaxed it. A reconstruction may have been missed, and no other thickness was tried.", "The values leave out spin–orbit coupling."], "values": {"surface_energy_J_per_m2": 0.65, "work_function_eV": 2.71, "tensile_surface_stress_averaged_over_directions_N_per_m": 0.6, "outer_atoms_move_out_from_slab_middle_A": {"Ca": 0.01}}, "structure": {"cell": {"a": 4.45, "b": 11.527, "c": 11.587}, "sites": [["Sr", "2a", 0, 0, 0], ["Sr", "4d", 0, 0.1635, 0.3409], ["Ca", "2a", 0, 0, 0.6755], ["Ca", "4e", 0.5, 0.2467, 0.5915], ["Au", "2b", 0.5, 0, 0.2054], ["Au", "2b", 0.5, 0, 0.4827], ["Au", "4e", 0.5, 0.1292, 0.835]], "relaxed_in": "r²SCAN", "starting_structure": "a calculated one from the Alexandria database", "slab": {"atoms": 30, "thickness_A": 17.3, "surface_cell": {"a": 4.45, "b": 11.59, "gamma": 90.0}}}, "ground_state": {"method": "r²SCAN", "program": "dft", "energy_above_hull_meV_per_atom": 23, "magnetic_order": "none"}, "notes_on_the_results": {"notes": ["Another cut of this face gives 0.67 J/m², as the mean of its two sides."]}, "run_times": {"this_property": ["The learned potential PET-OMat, first guess at the structure, which DFT may not use (10 atoms): 8 s on 4 vCPUs (AMD EPYC).", "The learned potential PET-OMat, screening and relaxations of candidate slabs, 3 runs (at most 112 atoms): from 52 s (1 face) to 2.7 min (13 faces) on 16 vCPUs, summing to 4.5 min.", "r²SCAN relaxation in a fixed cell, 6 runs (cell with vacuum): from 66 s (20 atoms, 45 k-points, 4 steps) to 3.2 min (40 atoms, 27 k-points, 5 steps) on 16 vCPUs (Intel Xeon), summing to 12 min.", "r²SCAN single point, 10 runs: from 24 s (10 atoms, 728 k-points) to 3.6 min (40 atoms, 52 k-points, cell with vacuum) on 16 vCPUs, summing to 20 min.", "Together these used 9.9 vCPU-hours.", "These runs were for 6 cuts of its faces together."]}}